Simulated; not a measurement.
{"molecule": "RhHCl2", "what": "The cross section and rate for the ionisation of dichlorohydridorhodium by electrons, with its polarisability, in the gas", "formula": "HCl2Rh", "about": "Each species is calculated as one molecule in vacuum, in its lowest form found. Molecules are chosen to fill series, and some have never been made.", "series": ["The ions of MHCl2, in the gas", "The ions of RhCl2X, in the gas", "The ions of RhHX2, in the gas", "The ions of RhH₃₋ₙClₙ, in the gas", "The ions of RhHClₙ, in the gas"], "method": {"structure": "The lowest form found of the neutral, a triplet, from starts that the learned potential OrbMol-v2 proposed. It was relaxed in ωB97X-D3(BJ), in PySCF.", "cross_section": "The binary-encounter-Bethe (BEB) model of Kim and Rudd (Phys. Rev. A 50, 3954), a formula with no fitted constant, on the binding and kinetic energies of Hartree–Fock orbitals from PySCF 2.15.1. Those are in def2-TZVP. The level with the largest share (70%) of the orbital that ωB97X-D3(BJ)'s ion lacks is moved to ωB97M-V's vertical ionisation energy, as is any that lies above that, and the others keep Hartree–Fock's energies, which are often too deep. The rates depend strongly on those levels, so they're rougher than the peak. It's the total over all the ions that a collision gives, but leaves out excitation followed by autoionisation. Orbitals of like energies are listed together. Atoms beyond Ne have that basis uncontracted, and SBKJC core potentials, after Huo and Kim (Chem. Phys. Lett. 319, 576). Ionisation from those cores is left out.", "on_G₀W₀'s_levels": "The same sum, on ωB97X-D3(BJ)'s orbitals in that basis, with their binding energies from PySCF's G₀W₀ (density-fitted, by analytic continuation), and with no level moved. Each estimates a band of the photoelectron spectrum, without spin–orbit coupling, though beyond about 20 eV a real band often breaks up into satellites. Levels that DFT puts deeper than 40 eV only keep DFT's energies, and are marked so. A level's make-up is Löwdin's, in the free atoms' orbitals. Each spin has levels of its own, which only roughly stand for the ion's multiplets.", "dipole_and_polarisability": "ωB97M-V without its VV10 term, in PySCF, with all electrons in x2c-TZVPPall and diffuse functions. The polarisability is the electronic part alone, from the dipole in small static fields."}, "checks_against_measurements": ["On 1 measured peak cross section of a transition metal's compound, BEB on Hartree–Fock's levels is off by 0.30 Å² (2.0%), but that is too few to judge. BEB on G₀W₀'s levels is off by 9.7%.", "The rates, and the cross sections away from the peak, aren't checked.", "On 23 measured first photoelectron bands of transition metals' compounds (mostly closed shells), G₀W₀ is off by a mean of 0.25 eV (2.6%) and at most 0.7 eV, which passes the limit of 5% that was set beforehand. Their deeper levels aren't checked.", "On 16 measured polarisabilities (of hydrides, halides, three metallocenes and OsO4), ωB97M-V is off by a mean of 0.31 Å³ (3.6%), which passes the limit of 6% that was set beforehand, as do its trends. It had no case like this one, so this counts as unchecked."], "doubts": ["Some of these results are doubtful; see the notes after them."], "vertical_ionisation_energy_eV": {"ωB97M-V": 10.15, "PBE0-D3(BJ)": 9.82, "r²SCAN-D4": 9.59, "B2GP-PLYP-D3(BJ)": 9.72, "CCSD(T)": 9.94}, "Hartree–Fock_orbitals_[binding_eV,kinetic_eV,electrons]": [[11.5, 39.0, 1, "moved to the ionisation energy"], [11.8, 33.6, 2], [12.4, 23.3, 2], [12.4, 29.9, 1], [12.8, 24.5, 3], [13.0, 26.2, 1], [13.2, 29.9, 1], [14.9, 36.0, 1], [15.4, 70.7, 1], [16.2, 47.2, 1], [16.4, 38.2, 1], [16.6, 78.6, 1], [17.1, 69.0, 1], [17.5, 54.6, 1], [18.3, 71.4, 2], [29.0, 15.6, 3], [29.5, 16.0, 1], [65.7, 65.5, 3], [70.8, 65.3, 3], [103.8, 43.6, 1], [107.9, 43.3, 1]], "BEB_cross_section_Å²": {"12 eV": 0.125, "15 eV": 1.32, "20 eV": 3.85, "30 eV": 7.35, "50 eV": 10.2, "70 eV": 10.8, "100 eV": 10.6, "200 eV": 8.5, "500 eV": 5.05, "1000 eV": 3.08}, "its_peak": {"eV": 76, "Å²": 10.8}, "BEB_rate_coefficient_for_Maxwellian_electrons_m³_per_s": {"kT = 2 eV": {"value": 1.8e-16, "with_the_methods'_highest_and_lowest_ionisation_energies": [1.8e-16, 2e-16]}, "kT = 3 eV": {"value": 1.8e-15, "with_the_methods'_highest_and_lowest_ionisation_energies": [1.8e-15, 1.9e-15]}, "kT = 5 eV": {"value": 1.3e-14, "with_the_methods'_highest_and_lowest_ionisation_energies": [1.3e-14, 1.4e-14]}, "kT = 10 eV": {"value": 7.3e-14, "with_the_methods'_highest_and_lowest_ionisation_energies": [7.3e-14, 7.4e-14]}}, "on_G₀W₀'s_levels": {"G₀W₀_levels_[binding_eV,kinetic_eV,electrons,make-up]": [[10.1, 52.0, 1, "48% Rh 4d, 42% Cl 3p"], [10.7, 46.1, 2, "72% Cl 3p, 28% Rh 4d"], [11.2, 62.6, 1, "77% Rh 4d, 23% Cl 3p"], [11.3, 49.7, 1, "48% Rh 4d, 28% Cl 3p"], [11.6, 24.3, 2, "95% Cl 3p"], [12.3, 23.6, 1, "98% Cl 3p"], [12.3, 26.3, 2, "95% Cl 3p"], [12.3, 75.6, 1, "99% Rh 4d"], [12.5, 27.1, 1, "96% Cl 3p"], [12.5, 40.3, 1, "56% Cl 3p, 44% Rh 4d"], [12.9, 42.4, 1, "50% Rh 4d, 49% Cl 3p"], [14.0, 49.5, 1, "59% Rh 4d, 25% Cl 3p"], [14.1, 57.1, 1, "73% Rh 4d, 27% Cl 3p"], [14.2, 33.5, 1, "38% H 1s, 29% Rh 4d"], [14.8, 42.4, 1, "44% Rh 4d, 43% Cl 3p"], [14.8, 52.6, 1, "65% Rh 4d, 20% H 1s"], [15.2, 45.2, 1, "46% Rh 4d, 44% Cl 3p"], [24.7, 15.9, 3, "94% Cl 3s"], [25.2, 16.0, 1, "85% Cl 3s"], [58.5, 65.5, 3, "99% Rh 4p", "DFT's"], [59.8, 65.5, 2, "100% Rh 4p", "DFT's"], [60.9, 65.6, 1, "99% Rh 4p", "DFT's"], [92.7, 44.0, 2, "98% Rh 4s", "DFT's"]], "BEB_cross_section_Å²": {"12 eV": 0.296, "15 eV": 2.01, "20 eV": 5.13, "30 eV": 9.1, "50 eV": 12.2, "70 eV": 12.8, "100 eV": 12.4, "200 eV": 9.9, "500 eV": 5.84, "1000 eV": 3.55}, "its_peak": {"eV": 73, "Å²": 12.8}, "BEB_rate_coefficient_for_Maxwellian_electrons_m³_per_s": {"kT = 2 eV": 2.8e-16, "kT = 3 eV": 2.6e-15, "kT = 5 eV": 1.8e-14, "kT = 10 eV": 9.2e-14}, "agreement": "Its first level, at 10.06 eV, is 1% below ωB97M-V's vertical ionisation energy without its spin–orbit shift. Its peak is 18% above that on Hartree–Fock's levels, and its rate at kT = 3 eV is 44% above theirs."}, "in_ωB97M-V": {"dipole_moment_D": 0.21, "mean_polarisability_Å³": 10.5}, "atoms_in_ωB97X-D3(BJ)_Å": "Rh 0.000 0.000 0.000; H 0.798 -0.797 -1.004; Cl 0.634 1.786 -1.107; Cl -0.700 -1.704 1.189", "notes_on_the_results": {"doubts": ["The methods disagree on the spin of RhHCl2: the singlet is lower in B2GP-PLYP-D3(BJ), by up to 0.03 eV. The relaxed RhHCl2 is taken as the triplet in every method."]}, "run_times": ["ωB97X-D3(BJ) relaxations of a neutral species, with its vibrations, and its single points in four functionals and with spin–orbit coupling, and its ions at that structure, its Hartree–Fock orbitals and its dipole in small fields, in PySCF (4 atoms): 549 s on 4 vCPUs (AMD EPYC).", "ωB97X-D3(BJ) single points of a neutral and its cation, with the neutral's Hartree–Fock orbitals and G0W0 levels, in PySCF (4 atoms): 78 s on 4 vCPUs (AMD EPYC)."]}